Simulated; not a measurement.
{"formula": "C4H12BrP", "space_group": "P6_3mc", "property": "orbital make-up of the electronic states", "method": {"name": "r²SCAN+rVV10, with Löwdin's projections of the states", "program": "our DFT code", "known_error": "In our tests on 61 crystals, our DFT code and VASP agreed within 0.05 eV on a centre and 1 point on a share nine times in ten, but another choice of orbitals often changes a share by 10 to 60% of itself, and typically moves a centre by 0.1 eV, or by 0.3 for an early metal's d and 0.7 for a metal's p."}, "notes": ["Our DFT code projects the states on free atoms' orbitals, made orthogonal by Löwdin's method, and our own script averages over energy, so counts and shares are approximate.", "A shell's centre is the mean energy of the middle 80% of its filled states, over all its element's atoms, and its marks are the means around their 10% and 90% points. Its count includes its share of the bonds, so a formally empty shell has one too.", "Energies are from the valence-band top, and states are counted down to −12 eV, or −17 for C 2p, P 3p and Br 4p. A shell may have gaps between its marks, so its centre is a mean and needn't be a level. Weight in a distant band can pull a mark far out, and the centre too.", "The shares of the highest filled and the lowest empty state are means over any states that are degenerate with them. Those within 0.3 eV can differ, since a flatter band nearby can outweigh that state.", "These states are calculated without spin–orbit coupling, which would split Br 4p.", "The remaining notes are on the crystal's structure and ground state.", "In a crystal of molecules, the gap in r²SCAN+rVV10 was typically 35 to 45% narrower than by G₀W₀ in our tests."], "caution": "Some of these results are doubtful; see the notes after them.", "values": {"filled_shells": {"C 2p": {"electrons_per_atom": 3.6, "centre_eV": null, "lower_mark_eV": null, "upper_mark_eV": -3.3}, "H 1s": {"electrons_per_atom": 0.6, "centre_eV": -5.0, "lower_mark_eV": -6.8, "upper_mark_eV": -3.4}, "P 3p": {"electrons_per_atom": 2.5, "centre_eV": null, "lower_mark_eV": null, "upper_mark_eV": -3.3}, "Br 4p": {"electrons_per_atom": 5.8, "centre_eV": -0.12, "lower_mark_eV": -0.3, "upper_mark_eV": 0.0}}, "shares_within_0.3_eV_of_the_valence_band_top_percent": {"Br 4p": 94, "C 2p": 4, "H 1s": 1, "the rest": 2}, "shares_within_0.3_eV_of_the_conduction_band_bottom_percent": {"H 1s": 42, "C 2p": 1, "P 3p": 1, "Br 4p": 1, "the rest": 56}, "shares_of_the_highest_filled_state_percent": {"Br 4p": 94, "C 2p": 4, "the rest": 1}, "shares_of_the_lowest_empty_state_percent": {"H 1s": 45, "the rest": 55}}, "structure": {"cell": {"a": 6.968, "c": 9.655}, "sites": [["C", "2b", "1/3", "2/3", 0], ["C", "6c", 0.1935, 0.8065, 0.2454], ["H", "6c", 0.1944, 0.8056, 0.3586], ["H", "6c", 0.4187, 0.5813, 0.9628], ["H", "12d", 0.0238, 0.3065, 0.2062], ["P", "2b", "1/3", "2/3", 0.1854], ["Br", "2b", "1/3", "2/3", 0.5936]], "relaxed_in": "r²SCAN+rVV10", "starting_structure": "a measured one from the Crystallography Open Database"}, "ground_state": {"method": "r²SCAN+rVV10", "program": "our DFT code", "energy_above_hull_meV_per_atom": 0, "magnetic_order": "none"}, "notes_on_the_results": {"notes": ["Part of C 2p lies far down, among the s bands, which pull its lower mark down to −6.8 eV, and can pull its centre too, which comes out at −4.84 eV, so neither is given as a value.", "Part of P 3p lies far down, among the s bands, which pull its lower mark down to −12.9 eV, and can pull its centre too, which comes out at −6.62 eV, so neither is given as a value.", "The rest of the states lies in shells that aren't named, such as most elements' outer s, or in no orbital, as between the atoms. At the conduction-band bottom it is so large that the named shells are a poor description.", "The remaining notes are on the crystal's structure and ground state.", "Its volume ends 5% smaller than in the measured structure from which it began. The calculation leaves out thermal and zero-point expansion."]}, "run_times": {"this_property": ["Our DFT code, r²SCAN+rVV10 single point with density of states (36 atoms, 48 k-points, 486-point k-mesh for the density of states): 31 s on 16 vCPUs (Intel Xeon)."]}}